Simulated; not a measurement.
{"formula": "Ra2Ag3CuSn2S8", "space_group": "P1", "property": "Mössbauer parameters", "of": {"nucleus": "119Sn"}, "method": {"name": "r²SCAN+rVV10", "program": "dft", "known_error": "In our tests its isomer shifts missed 27 measured ones by 0.12 mm/s on average, and its splittings were typically a quarter off, and too large for tin(II)."}, "notes": ["The parameters are for atoms at rest. Velocities are for the γ ray of 23.87 keV. The splitting has the sign of eQVzz, for the excited level's tabulated quadrupole moment Q of −132 mb (Stone, IAEA, INDC(NDS)-0833, 2021). A site's number counts its element's sites in the structure's order.", "The isomer shift is against CaSnO₃ or SnO₂, from the density at the nucleus by a straight line that is fitted to the measured shifts of 27 sites. How well it ranks similar crystals hasn't been tested.", "Spin–orbit coupling is left out, which can move the gradients at and beside Sn. In our tests it moved some heavy elements' by next to nothing, and Bi's in Bi₂Se₃ by over half.", "Where the asymmetry is near 1, the signs and Vzz's axis say little.", "The remaining notes are on the crystal's structure and ground state.", "Nearly all the compounds of Ra from which the hull is built are copies of like elements' compounds, so a missing competing phase is likelier than usual.", "r²SCAN+rVV10 puts Cu's and Ag's filled d levels too high, so such a compound's gap is typically 0.6 to 1.1 eV too narrow, and can close."], "values": {"sites": {"Sn1": {"isomer_shift_mm_per_s": 1.38, "quadrupole_splitting_mm_per_s": 0.17, "Vzz_1e21_V_per_m2": -1.9, "asymmetry": 0.58, "Vzz_axis": "at 21° to its shortest bond (to S)"}, "Sn2": {"isomer_shift_mm_per_s": 1.36, "quadrupole_splitting_mm_per_s": -0.08, "Vzz_1e21_V_per_m2": 0.88, "asymmetry": 0.86, "Vzz_axis": "at 83° to its shortest bond (to S)"}}, "mean_isomer_shift_mm_per_s": 1.37}, "structure": {"cell": {"a": 6.421, "b": 6.503, "c": 10.654, "alpha": 79.49, "beta": 80.54, "gamma": 69.17}, "sites": [["Ag", "1a", 0, 0, 0], ["Ag", "1a", 0.1862, 0.1773, 0.181], ["Ag", "1a", 0.5049, 0.4955, 0.5007], ["Ra", "1a", 0.0953, 0.067, 0.5939], ["Ra", "1a", 0.5938, 0.5837, 0.0889], ["Cu", "1a", 0.745, 0.6373, 0.6677], ["Sn", "1a", 0.3409, 0.3394, 0.8374], ["Sn", "1a", 0.8463, 0.8204, 0.3433], ["S", "1a", 0.1349, 0.5117, 0.0224], ["S", "1a", 0.1594, 0.5329, 0.6483], ["S", "1a", 0.2224, 0.8259, 0.3224], ["S", "1a", 0.3494, 0.9632, 0.8595], ["S", "1a", 0.6438, 0.9577, 0.5396], ["S", "1a", 0.6694, 0.0394, 0.157], ["S", "1a", 0.716, 0.3558, 0.8109], ["S", "1a", 0.8533, 0.4434, 0.3571]], "relaxed_in": "r²SCAN+rVV10", "starting_structure": "a guess, made by putting other elements into another crystal's structure, with its cell estimated from like compounds, by learned potentials and a fit to DFT's volumes"}, "ground_state": {"method": "r²SCAN+rVV10", "program": "dft", "energy_above_hull_meV_per_atom": 13, "magnetic_order": "none"}, "notes_on_the_results": {"notes": ["By Löwdin's projections, Sn1's valence shell holds 1.16 s and 1.99 p electrons, of which the p orbital along the axis of Vzz holds 0.66 electrons, and the two across it 0.66 each on average; Sn2's valence shell holds 1.16 s and 1.99 p electrons, of which the p orbital along the axis of Vzz holds 0.66 electrons, and the two across it 0.67 each on average. These counts move charge from anions to cations, so they compare only between sites with like neighbours, and to about 0.03 electron. In our tests an imbalance of under 0.2 electron followed the gradient poorly. In a few test crystals an s electron was worth about +3.6 mm/s of shift, and a p electron −0.4."]}, "run_times": {"this_property": ["r²SCAN+rVV10 single point with electric field gradients (16 atoms, 108 k-points): 49 s on 16 vCPUs (Intel Xeon).", "r²SCAN+rVV10 single point (16 atoms, 108 k-points): 66 s on 16 vCPUs (Intel Xeon).", "Together these used 31 vCPU-minutes."]}}